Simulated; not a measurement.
{"formula": "CdGeAs2", "space_group": "I-42d", "property": "point defect", "of": {"defect": "As on Cd's site"}, "method": {"name": "HSE06 supercell at one k-point, with the atoms held where r²SCAN+rVV10 left them after a search in PBEsol, and corrected for its size", "program": "VASP 6.6.1, with our DFT code for the band gap and the permittivities, and pydefect 0.10.1 for the correction", "known_error": "This sort of defect wasn't checked systematically, but donors' levels deeper than 0.1 eV were 0.3 eV from measured ones on average, and anion vacancies' 0.5 eV."}, "notes": ["A shallow level's depth isn't the hybrid's own, since the model takes its mass and permittivity from the study in r²SCAN."], "caution": "Some of these results are doubtful; see the notes after them.", "structure": {"cell": {"a": 5.957, "c": 11.236}, "sites": [["Cd", "4a", 0, 0, 0], ["Ge", "4b", 0, 0, 0.5], ["As", "8d", 0.2784, 0.25, 0.125]], "relaxed_in": "r²SCAN+rVV10", "starting_structure": "a calculated one from the Materials Project"}, "values": {"host_band_gap_eV": 0.52, "stable_charges": [1, 0], "transition_levels": [{"charges": "+1/0", "above_valence_band_eV": 0.52, "below_conduction_band_eV": 0.0, "kind": "shallow donor"}]}, "ground_state": {"method": "r²SCAN+rVV10", "program": "our DFT code", "energy_above_hull_meV_per_atom": 0, "magnetic_order": "none"}, "notes_on_the_results": {"notes": ["Charges from +3 to −1 were calculated, in a supercell of 48 atoms whose images lie 11.0 Å apart. There, at one mean-value k-point, away from Γ, VASP relaxed 16 defect structures with PBEsol, and then, with r²SCAN+rVV10, the best at each charge that the defect held. A relaxation stops, often at its first step in the second functional, once it is predicted to gain under 4 meV more in the first or 8 meV in the second, and that gain is counted. One that runs out of steps may have up to 50 meV left. The size correction (after Kumagai and Oba) uses a static permittivity of 15.2 to 15.7 by axis, from our DFT code's perturbation theory with r²SCAN. That functional gives this crystal a direct gap of only 0.18 eV, so the permittivity is a rough one, from a coarse k-mesh that avoids the points of high symmetry.", "VASP then ran HSE06 on four of the defect's structures and on the perfect cell, with the atoms held. Those are the states that were stable in r²SCAN or might become so, and the hybrid hasn't tested any other charge. The valence-band top is the perfect cell's highest level, moved by r²SCAN's step from its k-point to the true top, and the gap of 0.5 eV is HSE06's by our DFT code.", "As the Fermi level rises through the gap, the defect's charge goes from +1 to 0. (+1/0) is shallow: no deeper state of its electron was found, and a hydrogen-like model with a calculated band mass of 0.055 free-electron masses binds it by under 0.01 eV. No negative state was found to be stable in the gap (though the crossing (+1/−1) lies only 0.32 eV inside the conduction band).", "Counting from the valence-band top, the study from r²SCAN+rVV10's energies, in the same gap, has (+1/0) shallow, under 0.01 eV from the conduction-band bottom by a hydrogen-like model.", "At a charge of +1, it has 4 As at 2.57 to 2.63 Å, where Cd had 4 As at 2.63 Å.", "Places off the site weren't searched at a charge of +3, and so small an ion may lie lower at one. With so narrow a gap in r²SCAN the bands are far from parabolic, so the band mass is rough, and so is a shallow level's depth. Only the nearest neighbours are listed, so longer bonds may be left out.", "The remaining notes are on the crystal's structure and ground state.", "In r²SCAN+rVV10, a gap as narrow as this crystal's is often half the real one, or less."]}, "run_times": {"this_property": ["Our DFT code, r²SCAN single point, 2 runs (8 atoms): 5 s (75 k-points) and 8 s (200 k-points) on 4 vCPUs (AMD EPYC).", "Our DFT code, r²SCAN single point with band energies, 4 runs (8 atoms): from 6 s (147 k-points, bands at 3 k-points) to 13 s (5×5×5 k-mesh, bands at 4 k-points) on 4 vCPUs (AMD EPYC), summing to 39 s.", "Our DFT code, HSE06 single point (8 atoms, 75 k-points): 23 s on 16 vCPUs (AMD EPYC).", "Our DFT code, HSE06 single point with band energies (8 atoms, 75 k-points, bands at 3 k-points): 57 s on 16 vCPUs (AMD EPYC).", "Our DFT code, r²SCAN DFPT permittivity and Born charges with their ground state (8 atoms, 75 k-points): 13 min on 4 vCPUs (AMD EPYC).", "Our DFT code, r²SCAN DFPT Γ-point phonons with their ground state (8 atoms, 75 k-points): 9.9 min on 16 vCPUs (AMD EPYC).", "pydefect, finite-size charge corrections, 20 runs: 2 to 3 s each on 4 vCPUs, summing to 45 s.", "Its runs, timed or not, include those on the perfect crystal, and the semilocal search for the defect's structures."]}}